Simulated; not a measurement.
{"formula": "NaLiReBr6", "space_group": "P-31c", "property": "magnetic ground state among collinear orders", "method": {"name": "r²SCAN+rVV10", "program": "dft", "known_error": "On insulators without a U in our tests, it told rightly whether a magnet has a net moment or is an antiferromagnet in 124 of 135, missed measured ordered moments by 0.4 μB on average, and gave an order to 9 of 22 that really have none. Its competing phases and elements may have used any of our builds. Put on one zero, their energies agreed within 0.13 meV per atom in nine of ten, but about one magnetic run in fifty ended in another state."}, "notes": ["The moments are spins alone, and a site's is that within a sphere whose radius is about 0.4 of its atom's shortest bond. That holds only a third to three quarters of a 4d or 5d ion's spin.", "The values with spin–orbit coupling rest on a further run, with no atom moved and the spins started along c. All the others leave it out.", "Without a U, the gap in r²SCAN+rVV10 of a compound with moments on an open d shell can be several times too narrow.", "With spin–orbit coupling a gap in r²SCAN+rVV10 is usually too narrow, so it needn't be nearer the real one than the gap without.", "The magnetic orders were compared without spin–orbit coupling, which is strong on Re, and can change which is lowest.", "The nearest spins form triangles, whose three spins can't all be opposed. So a non-collinear order, which this search leaves out, may be lower."], "caution": "Some of these results are doubtful; see the notes after them.", "structure": {"cell": {"a": 6.684, "c": 12.546}, "sites": [["Na", "2b", 0, 0, 0], ["Li", "2c", "1/3", "2/3", 0.25], ["Re", "2d", "2/3", "1/3", 0.25], ["Br", "12i", 0.0182, 0.3677, 0.6338]], "relaxed_in": "r²SCAN+rVV10", "starting_structure": "a calculated one from the Alexandria database"}, "values": {"magnetic_order": "antiferromagnetic", "kind_of_order_is_decided_in_this_method": true, "net_moment_μB_per_formula_unit": 0.0, "site_moments_μB": {"Re": [1.96, -1.96], "Br": [0.04, -0.04]}, "with_spin_orbit": {"sizes_of_spin_moments_μB": {"Re": 1.91}}, "without_it_on_the_same_k_points": {"sizes_of_spin_moments_μB": {"Re": 1.96}}, "list_of_orders": [{"order": "the ground state's order (spins opposed in 2/3 of the Re–Re pairs at 6.68 Å and 2/3 at 7.37 Å)", "energy_meV_per_magnetic_atom": -9.8}, {"order": "spins opposed in 2/3 of the Re–Re pairs at 6.68 Å and half at 7.37 Å", "energy_meV_per_magnetic_atom": -9.0}, {"order": "spins opposed in 2/3 of the Re–Re pairs at 6.68 Å and 1/3 at 7.37 Å", "energy_meV_per_magnetic_atom": -8.1}, {"order": "spins opposed in none of the Re–Re pairs at 6.68 Å and all at 7.37 Å", "energy_meV_per_magnetic_atom": -5.2}, {"order": "parallel spins", "energy_meV_per_magnetic_atom": 0}]}, "ground_state": {"method": "r²SCAN+rVV10", "program": "dft", "energy_above_hull_meV_per_atom": 20}, "notes_on_the_results": {"notes": ["By their coarse meshes of k-points, the list's energies can be several meV off.", "Spins are opposed in 2/3 of the Re–Re pairs at 6.68 Å and in 2/3 at 7.37 Å. The spins form alternating (110) layers, 3.3 Å apart. With its spins parallel, the net moment is 3.00 μB per formula unit, which counts the spin outside the spheres too.", "This is the lowest state found from seven collinear starts. The list's distances and energies, per Re, are from rougher runs with fewer k-points, on the structure relaxed from parallel spins. With the full k-points, and relaxed only where that promised a gain, this state lies 9.8 meV per Re below parallel spins. Relaxing this order promised next to no gain, so its structure is the one to which the parallel start relaxed. The list leaves out further states, from −2.6 up.", "The ground state's band edges weren't searched for again with spin–orbit coupling, so its gap with that may be too wide."]}}